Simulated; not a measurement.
{"material": "amorphous SiO₂/largely crystalline HfO₂ with an oxide layer of 75% Sr and 25% B", "family": "dipole layers between amorphous silica and largely crystalline hafnia", "design": {"dopant": "B", "codopant": "Sr", "share": 75}, "added_cations_1e14_per_cm2": {"B": 1.81, "Sr": 5.44}, "method": "Learned potentials made this structure. NEP89 quenched the two films, and PET-MAD relaxed them, and then, with every mass set to 25 u, melted the middle of the stack at 5000 K, held it at 3200 K for 4.5 ps, cooled it to 1400 K in 9 ps and then to 100 K, and relaxed it. r²SCAN at 500 eV (PAW, Γ point, dipole correction) then relaxed it for up to 12 steps, towards 0.12 eV/Å. Atoms tagged 0 stayed where the potentials put them, and those tagged 2 moved as one body. The undoped stacks' and crystalline oxides' values were calculated beforehand in the DFT code, with the same PAW files. A threshold shift is the vacuum step of a blank, which is the same stack with a layer of HfO₂, less this stack's.", "check_against_measurements": "This method missed its check: for six elements, differences between mean shifts were 0.32 V off, where 0.25 was allowed and predicting no change gives 0.44. That supports a large change's direction, and not its size. The other quantities are unchecked. No measured shift was compared for B. Measured with Sr alone, in other stacks: the most negative of five caps of unknown dose (Kirsch et al., Applied Physics Letters, 2008), whose shifts were 0.25 to 0.6 V in size (Sivasubramani et al., VLSI Symposium 2007).", "limits": "There is no silicon channel, gate metal or fixed charge, and the layer was put at the interface by hand. The potentials have no explicit long-range electrostatics. PET-MAD's energies favour large dipoles more than r²SCAN's do, so it probably exaggerates differences between layers. The slab's free faces can set its gap. The melt's height is fixed by an assumed volume for each oxide, which the added thickness mostly repeats.", "note": "This is one small glass. Its step scatters from glass to glass by 0.6 to 1.2 V, depending on the layer, so only the mean of many is a prediction. A state's shares are as the DFT code divides it among the atoms, and another division would give other shares.", "zero_of_the_shifts": "The blank only adds HfO₂ to HfO₂, which should shift nothing, yet its vacuum step lies 0.26 ± 0.05 V from that of the stack with no layer, for an unknown cause. So the zero of these shifts is unsure by about that much, and those from the blank were mostly more negative than the measured ones.", "threshold_shift_of_all_cells_V": {"mean": -0.932, "standard_error": 0.089, "cells": 127, "mean_from_the_stack_with_no_layer": -0.661}, "r2SCAN": {"vacuum_step_hafnia_less_silica_eV": -1.804, "slab_gap_eV": 3.255, "highest_filled_state_shares": {"Si": 0.04, "O": 0.94, "Hf": 0.0, "Sr": 0.02, "B": 0.0}, "lowest_empty_state_shares": {"Si": 0.0, "O": 0.43, "Hf": 0.57, "Sr": 0.0, "B": 0.0}, "threshold_shift_V": 0.643, "largest_force_left_eV_per_angstrom": 0.07, "dopants": {"B": {"effective_coordination_number": 2.99, "oxygen_bond_angstrom": 1.378, "share_of_its_oxygens_on_Si": 0.5, "share_of_its_oxygens_on_Hf": 0.33}, "Sr": {"effective_coordination_number": 5.33, "oxygen_bond_angstrom": 2.54, "share_of_its_oxygens_on_Si": 0.5, "share_of_its_oxygens_on_Hf": 0.45}}, "Si_O_Si_bridges": 45, "oxygens_on_one_Si": 7, "O_O_bonds": 0}, "structure_from_the_learned_potentials": {"cell_angstrom": [10.5, 10.5, 29.0], "elements": "Si Si O O Si O Si O Si Si O O O O O O Si O O Si O O Si O O O O O Si O O O O Si O O Si Si O O Si O Si Si O O Si Si O O O O O O Si O O O O O O O Si O O Si O Si Si O O Si O O O O O O Hf O Hf O O O Hf O O O O O O O Hf O O Hf O O O Hf O Hf Hf Hf Hf O Hf O Hf Hf O Hf O O O O O Hf O O Hf Hf O O Hf Hf O O O O O O O O O Hf Hf O O O Hf O Hf Hf O O Sr Sr B Sr Sr B O O O O Sr O Sr O O", "tags": "01010000111000011101111001001111111001100001110001010110001110011110111022211112211121111122122211112122122121122121211221212111121112221121111211111111111111111", "positions_angstrom": [[4.026, 0.804, 5.998], [10.218, 4.876, 11.225], [7.85, 9.579, 5.152], [7.733, 6.445, 9.882], [6.425, 9.243, 5.91], [7.815, 1.216, 8.366], [9.622, 6.257, 5.827], [5.628, 2.714, 8.645], [4.408, 6.338, 12.303], [3.147, 2.348, 10.688], [1.27, 5.315, 11.474], [0.784, 2.546, 5.307], [5.471, 4.987, 5.358], [0.204, 5.222, 5.127], [9.85, 6.064, 7.446], [6.087, 9.869, 11.337], [7.206, 2.545, 9.069], [1.821, 9.782, 9.234], [6.724, 6.075, 7.419], [7.064, 5.437, 8.839], [10.195, 4.628, 9.6], [3.588, 3.744, 10.038], [3.005, 3.734, 13.32], [9.876, 7.841, 5.48], [8.093, 5.905, 5.318], [3.971, 7.156, 13.581], [2.8, 4.302, 5.246], [1.184, 4.244, 7.32], [7.625, 6.354, 11.531], [7.489, 2.389, 10.655], [1.639, 6.209, 9.003], [2.225, 1.73, 9.488], [7.347, 4.69, 11.96], [4.7, 4.012, 8.923], [5.626, 5.153, 9.534], [3.598, 0.368, 7.532], [8.024, 10.09, 8.276], [1.978, 6.481, 10.581], [4.647, 0.006, 13.467], [4.524, 2.376, 5.842], [1.084, 0.961, 5.61], [5.212, 10.276, 5.526], [9.383, 9.387, 5.722], [7.66, 9.42, 11.291], [9.678, 3.463, 11.848], [4.399, 1.391, 11.088], [1.238, 4.073, 5.708], [2.177, 0.593, 8.32], [4.113, 4.438, 7.499], [7.616, 2.561, 13.341], [6.049, 7.687, 5.511], [3.543, 6.571, 10.93], [2.629, 0.649, 5.13], [8.143, 9.453, 9.744], [8.04, 3.21, 11.958], [6.734, 9.429, 7.512], [9.28, 9.691, 7.327], [1.032, 0.646, 7.198], [7.808, 3.989, 8.585], [2.398, 2.722, 12.102], [1.309, 7.906, 10.982], [10.432, 10.447, 5.029], [4.257, 4.004, 5.942], [10.247, 10.285, 13.882], [5.991, 6.577, 12.044], [1.748, 9.434, 10.809], [8.711, 10.392, 12.1], [0.467, 5.274, 8.34], [4.664, 10.461, 11.876], [7.906, 8.004, 12.053], [3.2, 9.714, 11.516], [6.55, 6.152, 5.825], [5.448, 9.822, 23.159], [7.913, 8.403, 21.817], [2.898, 9.946, 23.272], [0.91, 9.979, 19.68], [0.802, 8.478, 17.563], [8.839, 10.032, 19.386], [1.92, 2.899, 17.761], [10.421, 9.974, 23.315], [9.749, 1.4, 22.963], [4.167, 4.714, 12.709], [0.107, 8.064, 21.196], [8.589, 1.325, 17.57], [9.516, 4.737, 22.83], [6.006, 1.115, 17.766], [2.865, 4.732, 17.763], [0.468, 3.232, 19.126], [5.405, 6.139, 18.598], [0.15, 1.374, 21.241], [3.009, 6.604, 23.2], [7.937, 4.551, 21.646], [4.661, 1.31, 19.258], [0.513, 3.062, 23.109], [8.382, 6.429, 23.29], [6.669, 10.008, 21.589], [8.081, 6.478, 19.905], [1.171, 5.846, 15.918], [5.309, 5.077, 21.168], [1.825, 6.568, 17.662], [5.477, 1.347, 21.354], [4.495, 8.067, 19.08], [4.152, 8.286, 22.711], [1.842, 3.058, 21.583], [7.352, 10.009, 17.835], [2.665, 8.313, 21.297], [1.554, 10.009, 21.666], [8.535, 2.835, 19.637], [4.204, 1.1, 22.963], [9.965, 1.293, 19.131], [0.174, 6.308, 18.919], [9.574, 8.078, 22.867], [0.322, 6.489, 23.171], [8.144, 4.789, 17.854], [2.743, 4.851, 21.356], [8.566, 8.152, 17.619], [5.73, 1.79, 23.971], [4.107, 4.754, 19.449], [7.31, 10.043, 15.791], [8.6, 3.009, 23.671], [6.878, 6.378, 21.773], [9.264, 4.778, 19.571], [7.988, 0.919, 22.242], [1.781, 4.544, 14.018], [4.272, 4.987, 22.865], [7.164, 6.635, 17.657], [6.193, 10.178, 19.691], [3.285, 7.959, 17.378], [2.969, 6.592, 19.563], [3.428, 3.064, 23.034], [3.643, 9.956, 19.116], [6.953, 6.602, 15.708], [0.807, 1.069, 17.599], [5.501, 6.816, 23.147], [2.682, 1.195, 21.442], [1.636, 6.513, 21.602], [7.214, 2.884, 17.898], [5.533, 3.282, 18.985], [5.96, 4.342, 23.651], [3.111, 2.926, 19.74], [2.251, 10.037, 17.583], [5.348, 8.087, 21.023], [10.027, 8.371, 19.098], [6.79, 2.856, 22.732], [3.384, 1.516, 17.613], [6.858, 3.037, 15.999], [4.742, 8.418, 15.299], [6.264, 4.56, 14.256], [1.337, 4.619, 15.321], [5.099, 1.288, 15.515], [8.62, 8.286, 14.783], [10.018, 10.289, 12.547], [1.061, 3.454, 16.008], [5.966, 8.442, 17.73], [2.952, 10.123, 15.787], [3.687, 2.763, 14.38], [8.793, 1.524, 15.094], [0.174, 4.853, 21.21], [2.194, 0.579, 13.774], [9.313, 6.077, 11.823], [0.632, 10.301, 11.67]]}, "structure_after_r2SCAN": {"cell_angstrom": [10.5, 10.5, 29.0], "elements": "Si Si O O Si O Si O Si Si O O O O O O Si O O Si O O Si O O O O O Si O O O O Si O O Si Si O O Si O Si Si O O Si Si O O O O O O Si O O O O O O O Si O O Si O Si Si O O Si O O O O O O Hf O Hf O O O Hf O O O O O O O Hf O O Hf O O O Hf O Hf Hf Hf Hf O Hf O Hf Hf O Hf O O O O O Hf O O Hf Hf O O Hf Hf O O O O O O O O O Hf Hf O O O Hf O Hf Hf O O Sr Sr B Sr Sr B O O O O Sr O Sr O O", "tags": "01010000111000011101111001001111111001100001110001010110001110011110111022211112211121111122122211112122122121122121211221212111121112221121111211111111111111111", "positions_angstrom": [[4.026, 0.804, 5.998], [10.234, 4.874, 11.228], [7.85, 9.579, 5.152], [7.757, 6.442, 9.868], [6.425, 9.243, 5.91], [7.815, 1.216, 8.366], [9.622, 6.257, 5.827], [5.628, 2.714, 8.645], [4.418, 6.296, 12.257], [3.168, 2.333, 10.651], [1.286, 5.308, 11.465], [0.784, 2.546, 5.307], [5.471, 4.987, 5.358], [0.204, 5.222, 5.127], [9.85, 6.064, 7.446], [6.149, 9.872, 11.215], [7.207, 2.545, 9.048], [1.85, 9.743, 9.181], [6.724, 6.075, 7.419], [7.074, 5.434, 8.831], [10.19, 4.639, 9.606], [3.578, 3.739, 10.01], [3.051, 3.686, 13.268], [9.876, 7.841, 5.48], [8.093, 5.905, 5.318], [3.936, 7.093, 13.528], [2.8, 4.302, 5.246], [1.184, 4.244, 7.32], [7.641, 6.337, 11.511], [7.52, 2.358, 10.622], [1.645, 6.203, 8.992], [2.207, 1.709, 9.497], [7.366, 4.662, 11.881], [4.708, 4.016, 8.916], [5.641, 5.147, 9.534], [3.598, 0.368, 7.532], [8.024, 10.09, 8.276], [2.0, 6.461, 10.562], [4.74, -0.051, 13.354], [4.524, 2.376, 5.842], [1.084, 0.961, 5.61], [5.212, 10.276, 5.526], [9.383, 9.387, 5.722], [7.714, 9.406, 11.249], [9.702, 3.452, 11.849], [4.436, 1.384, 11.022], [1.238, 4.073, 5.708], [2.177, 0.593, 8.32], [4.113, 4.438, 7.499], [7.611, 2.521, 13.272], [6.049, 7.687, 5.511], [3.573, 6.542, 10.877], [2.629, 0.649, 5.13], [8.221, 9.426, 9.719], [8.062, 3.187, 11.908], [6.734, 9.429, 7.512], [9.28, 9.691, 7.327], [1.032, 0.646, 7.198], [7.814, 3.987, 8.572], [2.43, 2.67, 12.075], [1.346, 7.888, 10.98], [10.432, 10.447, 5.029], [4.257, 4.004, 5.942], [10.357, 10.208, 13.806], [6.011, 6.544, 12.052], [1.8, 9.403, 10.749], [8.779, 10.358, 12.069], [0.467, 5.274, 8.34], [4.724, 10.441, 11.764], [7.91, 7.992, 12.023], [3.268, 9.684, 11.42], [6.55, 6.152, 5.825], [5.51, 9.711, 22.97], [7.976, 8.292, 21.628], [2.961, 9.835, 23.084], [1.037, 9.866, 19.489], [0.94, 8.36, 17.385], [8.979, 9.927, 19.179], [2.061, 2.77, 17.604], [10.484, 9.863, 23.127], [9.812, 1.288, 22.774], [4.191, 4.669, 12.637], [0.176, 7.974, 21.018], [8.733, 1.242, 17.383], [9.579, 4.626, 22.641], [6.154, 1.02, 17.559], [2.999, 4.612, 17.553], [0.675, 3.08, 19.042], [5.533, 6.015, 18.4], [0.214, 1.23, 21.063], [3.072, 6.492, 23.011], [8.0, 4.44, 21.457], [4.809, 1.202, 19.058], [0.576, 2.951, 22.92], [8.445, 6.318, 23.102], [6.732, 9.896, 21.401], [8.189, 6.375, 19.734], [1.124, 5.709, 15.852], [5.381, 4.959, 20.985], [1.95, 6.457, 17.503], [5.54, 1.236, 21.165], [4.611, 7.93, 18.875], [4.215, 8.174, 22.522], [1.905, 2.947, 21.395], [7.495, 9.916, 17.648], [2.728, 8.202, 21.108], [1.617, 9.898, 21.477], [8.698, 2.751, 19.453], [4.267, 0.988, 22.775], [10.102, 1.187, 18.946], [0.333, 6.211, 18.81], [9.637, 7.967, 22.679], [0.385, 6.378, 22.983], [8.293, 4.705, 17.672], [2.806, 4.74, 21.167], [8.714, 8.029, 17.423], [5.793, 1.678, 23.782], [4.233, 4.626, 19.247], [7.463, 9.942, 15.614], [8.663, 2.898, 23.483], [6.941, 6.266, 21.584], [9.37, 4.699, 19.399], [8.051, 0.808, 22.053], [1.815, 4.478, 13.952], [4.335, 4.875, 22.676], [7.289, 6.534, 17.465], [6.341, 10.117, 19.496], [3.419, 7.83, 17.183], [3.102, 6.469, 19.372], [3.492, 2.952, 22.845], [3.794, 9.833, 18.926], [7.066, 6.518, 15.532], [0.95, 0.954, 17.423], [5.564, 6.704, 22.958], [2.745, 1.084, 21.253], [1.699, 6.402, 21.413], [7.36, 2.788, 17.727], [5.681, 3.176, 18.807], [6.024, 4.231, 23.462], [3.276, 2.806, 19.562], [2.394, 9.919, 17.411], [5.424, 8.0, 20.831], [10.155, 8.265, 18.91], [6.853, 2.745, 22.543], [3.527, 1.408, 17.43], [6.97, 3.002, 15.861], [4.924, 8.367, 15.115], [6.281, 4.521, 14.163], [1.34, 4.501, 15.24], [5.267, 1.247, 15.323], [8.822, 8.162, 14.651], [10.1, 10.246, 12.476], [1.092, 3.313, 15.891], [6.116, 8.342, 17.576], [3.101, 10.013, 15.63], [3.761, 2.734, 14.329], [8.913, 1.466, 14.919], [0.24, 4.744, 21.043], [2.283, 0.516, 13.695], [9.322, 6.065, 11.856], [0.692, 10.294, 11.588]]}, "run_times": ["melt and quench of 2 cells with the learned potential PET-MAD, 64 runs (161 atoms): 2,542 to 6,473 s each on 4 vCPUs (AMD EPYC, Intel Xeon).", "r²SCAN relaxation, 127 runs (161 atoms): 115 to 875 s each on 16 vCPUs (AMD EPYC, Intel Xeon).", "HSE06 single point, 4 runs (161 atoms): 391 to 465 s each on 16 vCPUs (AMD EPYC)."]}